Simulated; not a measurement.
{"formula": "NiNpF6", "space_group": "Fm-3m", "property": "magnetic ordering temperature, exchange couplings and magnons", "method": {"name": "r²SCAN+U (U = 2.4 eV on Ni and 1 eV on Np) fit to collinear orders' energies, with a classical Monte Carlo", "program": "The DFT code and UppASD 6.0.2", "known_error": "On oxides and fluorides with a U it was mostly too low, and came within a quarter of the measured ordering temperature for 7 of 9 in our first test but only 1 of 11 in a second, where it gave 0.1 to 2 times the measured one, and it was far too high for a ferromagnetic iodide."}, "notes": ["The couplings are from the energies of collinear orders, with the relaxed crystal held. 13 runs were made, in cells of up to 32 atoms. The k-meshes have 16 to 64 points.", "The Curie–Weiss temperature is much rougher than an ordering temperature, and can have the wrong sign where couplings compete.", "With a U the couplings and magnons may still be too strong. Classical spins order too low, which can hide that in the temperature.", "The remaining notes are on the crystal's structure and ground state.", "The ground state's moments on neptunium are the spins alone, without the orbital moments that spin–orbit coupling brings. The real moments on neptunium, and their order, may be quite different, or they may vanish.", "In our tests on five chlorides and bromides, the gap in r²SCAN with a U was up to 1.5 eV too narrow. We have tested no fluoride, whose gap may be several eV too narrow.", "With spin–orbit coupling a gap in r²SCAN+U is usually too narrow, so it needn't be nearer the real one than the gap without.", "r²SCAN+U can choose the wrong magnetic order, or give one to a crystal that really has none."], "caution": "Some of these results are doubtful; see the notes after them.", "values": {"curie_temperature_K": null}, "structure": {"cell": {"a": 8.331}, "sites": [["Ni", "4a", 0, 0, 0], ["Np", "4b", 0.5, 0.5, 0.5], ["F", "24e", 0.2394, 0, 0]], "relaxed_in": "r²SCAN+U (U = 2.4 eV on Ni and 1 eV on Np)", "starting_structure": "a calculated one from the Alexandria database"}, "ground_state": {"method": "r²SCAN+U", "program": "dft", "energy_above_hull_meV_per_atom": 53, "magnetic_order": "ferromagnetic"}, "notes_on_the_results": {"notes": ["Because of the f moments of Np, none of the figures below is given as a value.", "They are fitted to E = −Σ J e·e over pairs of unit vectors, so a positive J favours parallel spins. There are 6 couplings, out to 8.3 Å, which take in those of longer bonds. Of the couplings, 2 are too small to tell from none, and taken as none. The fit misses the energies by 0.01 meV per spin, where those energies span 26 meV per spin. The spins are Ni 2.0 and Np 3.0 μB, by the orders' net moments. Spin–orbit coupling is left out, and the functional describes the f moments of Np badly, so what follows may be far from the truth.", "The chief couplings in meV, each with the first atom's number of such neighbours: Ni–Np +4.30 (6 at 4.17 Å); Ni–Ni −0.01 (12 at 5.89 Å), +0.05 (6 at 8.33 Å); Np–Np −0.02 (12 at 5.89 Å).", "All of one atom's couplings add up to: Ni +26.0, Np +25.6 meV.", "In the model this order is stable against every small turn, so no spiral, canting or other order lies lower.", "In a classical Monte Carlo (UppASD) it orders at 73 K, against 100 K in mean field. The Curie–Weiss temperature is +92 K for these classical spins.", "Magnons, by UppASD's linear spin-wave theory without anisotropy: their band is 43 meV wide, and the stiffness D of ħω = Dq² is 60 meV Å². That is an exchange stiffness A of 0.84 pJ/m.", "With the same couplings, quantum spins that all had one S would have mean-field and Curie–Weiss temperatures (S + 1)/S times as large as these classical ones. But the model's moments differ in size, and if the real spins do too, no such factor holds."]}, "run_times": {"this_property": ["r²SCAN+U single point, 12 runs (spin-polarised): from 5 s (8 atoms, 4×4×4 k-mesh) to 55 s (32 atoms, 16 k-points) on 4 vCPUs, summing to 4.0 min.", "r²SCAN+U single point (32 atoms, 16 k-points, spin-polarised): 31 s on 16 vCPUs (Intel Xeon).", "UppASD, classical Heisenberg Monte Carlo temperature scan with the model's ground state and spin waves (2 spins and 21 couplings per cell, supercells of some thousands of spins): 19 s on 16 vCPUs (AMD EPYC).", "Together these used 30 vCPU-minutes."]}}